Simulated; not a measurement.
{"subject": "Diffusion of one Fe adatom on bare RuAl(110)", "series": ["Adatoms on bare RuAl(110), in which the adatom changes", "Fe adatoms on bare faces of compounds and semiconductors, in which the substrate changes"], "substrate": "The cell has Al₃₂Ru₃₂ and one adatom, in 11.91 × 10.31 Å at 125°, and is 21.8 Å high. The slab was cut from the bulk crystal, with 4 atomic layers. The lowest 2 are held at the bulk's places. Its lattice constants are r²SCAN+rVV10's. In r²SCAN+rVV10 this slab is slightly lower with weak magnetic moments, which may be an artefact of the functional. The clean slab was relaxed in each semilocal method, also from one random shake, which found nothing lower by over 0.02 eV.", "method": {"rev-vdW-DF2": "Plane-wave PAW in the DFT code, with a cutoff of 420 eV (the middle of a smooth one), 3 × 3 k-points centred on Γ, Gaussian smearing of 0.15 eV extrapolated to zero, and a dipole correction. Spin is collinear, with a free moment. Each site and saddle is converged to 0.03 eV/Å on DFT's own forces, and each saddle's DFT curvature along its path is negative or nearly zero, unless a doubt says otherwise. Forces had an SCF tolerance of 1e-6 eV an atom, which is looser than the default. Each energy had the default, and the program's search for lower electronic states. In a magnetic slab that search keeps the order of the slab's moments.", "r²SCAN+rVV10": "Converged in the same way in the same cell, with a cutoff of 510 eV. Its points began at rev-vdW-DF2's, and it had no search of its own for other sites or paths.", "RPBE": "Converged in the same way in the same cell, with a cutoff of 420 eV. Its points began at rev-vdW-DF2's, and it had no search of its own for other sites or paths.", "search": "The learned potential PET-OMat-S v1.0.0, corrected to this case's 13 rev-vdW-DF2 points, proposed the structures. From 9 unlike places it found 2 sites and traced 3 paths between sites. Exchange with the surface's atoms isn't covered. Every energy here is DFT's, but which sites a saddle joins, and the stability of each point in other directions, rest on that corrected potential.", "left_out": "The energies have no zero-point or thermal part, and no spin–orbit coupling. The cell is neutral, and the surface has no defects but those named."}, "known_errors": ["Against 87 measured barriers on flat faces, mostly of metals, r²SCAN+rVV10's median error is 26% (0.08 eV), more often too high than too low, which misses our mark of 20%. Between cases that share an adatom or a substrate and differ by over 0.1 eV, it has the right order in 169 of 186 pairs, with a mean error of 47% of the mean difference. The measurements have errors too, and those of different laboratories sometimes differ severalfold. Only 9 of them aren't on metals (Ge(001), Si(001), TiO2(110), graphene), and there the median error is 31% (0.09 eV), or 26% in PBEsol.", "Against 26 measured adsorption energies of metal atoms, nearly all on metals, r²SCAN+rVV10's median error is 26% (0.53 eV; always guessing the measured median gives 15%), and it binds too strongly in 21. That misses our mark of 10%.", "A harder search from other starts, begun on another potential, was made for 19 random cases of this sort (4 slower ones, on the less symmetric faces above all, had not ended, and may do worse). It changed 1 of 18 barriers by over 0.03 eV (+0.12 eV), and 3 more had a value in only one of the searches. Rearranged structures are only met by chance, and it met one over 0.1 eV below the usual search's lowest in 4 of those cases. In one its lowest site was 0.1 eV (3%) lower.", "Thicker or wider slabs of this sort weren't tried with an adatom."], "meanings": "An adsorption energy is from the clean slab and the free atom, and is negative where the atom binds. A barrier for hopping is the highest saddle on the lowest route that was found from the adatom's lowest site to a copy of it, less that site's energy. A structure counts as rearranged, and not as a site, if an atom of the slab has left its place, or if the adatom lies over 2 Å below where it would touch the slab from above (by covalent radii).", "doubts": ["Some of these results are doubtful; see the notes after them."], "energies_eV": {"barrier for hopping, in the easiest direction": {"rev-vdW-DF2": 0.843, "r²SCAN+rVV10": 0.799, "RPBE": 0.75}, "adsorption energy": {"rev-vdW-DF2": -4.214, "r²SCAN+rVV10": -4.162, "RPBE": -3.569}}, "agreement_between_methods": ["The barrier for hopping spans 0.093 eV among these 3 methods, or 12% of their mean size.", "The adsorption energy spans 0.645 eV among these 3 methods, or 16% of their mean size.", "They agree on the sign of each energy that more than one of them gives."], "rates_per_second": {"about": "At 25, 100, 250 and 400 °C, for crossing one copy of that saddle from the site that its barrier counts from, by transition-state theory with no tunnelling or recrossing. Every method takes rev-vdW-DF2's prefactors, which treat the adatom alone, on a held slab, as a quantum harmonic oscillator. The prefactors haven't been checked against measurements, and an error of 0.1 eV in a barrier changes a rate 49-fold at 25 °C and 5.6-fold at 400 °C.", "hopping, in the easiest direction": {"prefactor": "3.4e12, 3.4e12, 3.4e12, 3.4e12 (from vibrations of 2.6, 4.7 and 6.5 THz at the site, and 3.7 and 6.6 THz across the saddle)", "rev-vdW-DF2": "1.9e-2, 1.4e1, 2.6e4, 1.7e6", "r²SCAN+rVV10": "1.1e-1, 5.5e1, 6.8e4, 3.5e6", "RPBE": "7.2e-1, 2.5e2, 2.0e5, 8.2e6", "fastest_over_slowest": "37, 18, 7.9, 5"}}, "routes_in_rev-vdW-DF2": {"barrier for hopping, in the easiest direction": "Routes of this height span the whole plane. On the corrected potential one of them has 1 move, of 3.0 Å, and advances by (3.0, 0.0) Å."}, "sites_and_saddles_in_rev-vdW-DF2": {"lowest site": {"nearest_neighbours_A": "2 Ru at 2.32", "height_over_the_clean_slab's_outermost_atom_A": 1.71, "most_displaced_atom_of_the_slab": "Ru, by 0.06 Å", "adatom's_Bader_charge_e": 0.04, "adatom's_Hirshfeld_moment_muB": 3.06, "cell's_moment_muB": 3.4, "change_in_the_work_function_eV": -0.31, "atoms_around_the_adatom_A": "Fe 0.00 0.00 0.00; Ru 1.55 0.00 -1.73; Ru -1.55 0.00 -1.74; Al 0.00 -2.12 -1.66; Al 0.00 2.12 -1.66; Al 0.00 0.00 -3.85; Al -2.98 -2.14 -1.70; Al -2.98 2.14 -1.70; Al 2.98 -2.14 -1.70; Al 2.98 2.14 -1.70"}, "saddle of the hop": {"energy_over_the_lowest_site_eV": 0.843, "nearest_neighbours_A": "1 Ru at 2.27, 1 Al at 2.42", "height_over_the_clean_slab's_outermost_atom_A": 1.82, "most_displaced_atom_of_the_slab": "Al, by 0.14 Å", "adatom's_Bader_charge_e": -0.09, "adatom's_Hirshfeld_moment_muB": 3.08, "cell's_moment_muB": 3.09, "change_in_the_work_function_eV": -0.37, "adatom's_rough_share_of_the_motion_along_the_path": 0.91, "atoms_around_the_adatom_A": "Fe 0.00 0.00 0.00; Ru 0.44 1.21 -1.86; Al -1.14 -0.98 -1.90; Al 1.92 -0.91 -1.77; Ru -2.53 1.19 -1.79; Ru 0.43 -3.01 -1.82; Al -1.08 3.31 -1.80; Ru 0.43 -0.89 -3.94; Ru 3.41 1.21 -1.85"}, "other site 1": {"energy_over_the_lowest_site_eV": 0.652, "nearest_neighbours_A": "2 Al at 2.43, 2 Ru at 2.49", "height_over_the_clean_slab's_outermost_atom_A": 1.65, "most_displaced_atom_of_the_slab": "Al, by 0.24 Å", "adatom's_Bader_charge_e": -0.19, "adatom's_Hirshfeld_moment_muB": 2.91, "cell's_moment_muB": 3.1, "change_in_the_work_function_eV": -0.33, "atoms_around_the_adatom_A": "Fe 0.00 0.00 0.00; Al -1.71 0.00 -1.72; Al 1.72 0.00 -1.72; Ru 0.00 -1.92 -1.59; Ru 0.00 1.92 -1.59; Ru 0.00 0.00 -3.76; Ru -3.05 -2.15 -1.69; Ru -3.05 2.15 -1.69; Ru 3.05 -2.15 -1.69; Ru 3.05 2.15 -1.69"}}, "clean_surface": {"work_function_eV": {"rev-vdW-DF2": 4.91, "r²SCAN+rVV10": 4.83, "RPBE": 4.59}, "top_layer's_d_band_centre_from_the_Fermi_level_eV": {"rev-vdW-DF2": {"Ru": -0.86}}, "largest_Hirshfeld_moment_of_an_atom_muB": {"rev-vdW-DF2": 0.0, "r²SCAN+rVV10": 0.32, "RPBE": 0.0}}, "free_atom": {"moment_muB": {"rev-vdW-DF2": 4.0, "r²SCAN+rVV10": 4.0, "RPBE": 4.0}}, "notes_on_the_results": {"doubts": ["For the saddle of the hop and clean slab, the program warned in r²SCAN+rVV10 that a lower magnetic order may exist.", "The clean slab is magnetic in r²SCAN+rVV10 (up to 0.32 μB on an atom), but not in rev-vdW-DF2 and RPBE. That magnetism may be an error of the functional, which its values then carry."]}, "run_times": ["r²SCAN+rVV10 relaxation of a clean slab (64 atoms): 1,254 s on 16 vCPUs (AMD EPYC).", "rev-vdW-DF2 relaxation of a clean slab, 2 runs (64 atoms): 90 to 283 s each on 16 vCPUs (AMD EPYC).", "search for sites and paths on the learned potential PET-OMat-S v1.0.0 (65 atoms): 69 s on 8 vCPUs (AMD EPYC).", "rev-vdW-DF2 single points that steer the search in the DFT code, 5 runs (65 atoms): 12 to 14 s each on one H100.", "search for sites and paths on the learned potential PET-OMat-S v1.0.0, corrected to the DFT points so far, 3 runs (65 atoms): 108 to 182 s each on 8 vCPUs (AMD EPYC, Intel Xeon).", "rev-vdW-DF2 points that settle a minimum, and its search for lower states, in the DFT code, 2 runs (65 atoms): 28 to 29 s each on one H100.", "rev-vdW-DF2 points that settle a saddle, and its search for lower states, in the DFT code (65 atoms): 32 s on one H100.", "rev-vdW-DF2 single point of a clean slab, with the search for lower states, in the DFT code (64 atoms): 183 s on 16 vCPUs (AMD EPYC).", "rev-vdW-DF2 states of a free atom in the DFT code (1 atoms): 234 s on 8 vCPUs (AMD EPYC).", "rev-vdW-DF2 single points for the adatom's vibrations in the DFT code, 2 runs (65 atoms): 23 to 34 s each on one H100.", "r²SCAN+rVV10 single point of a clean slab, with the search for lower states, in the DFT code (64 atoms): 528 s on 16 vCPUs (AMD EPYC).", "r²SCAN+rVV10 states of a free atom in the DFT code (1 atoms): 74 s on 8 vCPUs (AMD EPYC).", "r²SCAN+rVV10 points that settle a minimum, and its search for lower states, in the DFT code (65 atoms): 50 s on one H100.", "r²SCAN+rVV10 points that settle a saddle, and its search for lower states, in the DFT code (65 atoms): 53 s on one H100.", "RPBE relaxation of a clean slab, 2 runs (64 atoms): 79 to 199 s each on 16 vCPUs (AMD EPYC).", "RPBE single point of a clean slab, with the search for lower states, in the DFT code (64 atoms): 186 s on 16 vCPUs (AMD EPYC).", "RPBE states of a free atom in the DFT code (1 atoms): 76 s on 8 vCPUs (AMD EPYC).", "RPBE points that settle a minimum, and its search for lower states, in the DFT code (65 atoms): 27 s on one H100.", "RPBE points that settle a saddle, and its search for lower states, in the DFT code (65 atoms): 35 s on one H100."]}